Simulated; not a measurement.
{"formula": "Ba5Ag2Zn5", "space_group": "C2/m", "property": "orbital make-up of the electronic states", "method": {"name": "r²SCAN, with Löwdin's projections of the states", "program": "our DFT code", "known_error": "In our tests on 61 crystals, our DFT code and VASP agreed within 0.05 eV on a centre and 1 point on a share nine times in ten, but another choice of orbitals often changes a share by 10 to 60% of itself, and typically moves a centre by 0.1 eV, or by 0.3 for an early metal's d and 0.7 for a metal's p."}, "notes": ["Our DFT code projects the states on free atoms' orbitals, made orthogonal by Löwdin's method, and our own script averages over energy, so counts and shares are approximate.", "A shell's centre is the mean energy of the middle 80% of its filled states, over all its element's atoms, and its marks are the means around their 10% and 90% points. Its count includes its share of the bonds, so a formally empty shell has one too.", "In our tests against measurement (in arXiv:1505.05245 and arXiv:2007.11150), r²SCAN put the d states of Zn and Cd 1.6 to 3.2 eV too high.", "Energies are from the Fermi level, and states are counted down to −12 eV, or −17 for Ba 5p and Zn 3d. A shell may have gaps between its marks, so its centre is a mean and needn't be a level. Weight in a distant band can pull a mark far out, and the centre too.", "Densities of states are of both spins, and are converged to about 5%, except beside narrow peaks and in dips. Those at the Fermi level are averaged over about 0.1 eV, so beside a steep edge they take in its tail.", "The empty d shell of Ba is projected on for the shares, and not for the counts.", "The d shell of Ba is wide enough to take in part of the neighbours' states, so its weight at the Fermi level can be too high.", "These states are calculated without spin–orbit coupling, which would split Ba 5p."], "caution": "Some of these results are doubtful; see the notes after them.", "structure": {"cell": {"a": 17.981, "b": 4.495, "c": 13.085, "beta": 131.95}, "sites": [["Ba", "2a", 0, 0, 0], ["Ba", "4i", 0.3158, 0, 0.4203], ["Ba", "4i", 0.3846, 0, 0.1943], ["Ag", "4i", 0.3829, 0, 0.7373], ["Zn", "2c", 0, 0, 0.5], ["Zn", "4i", 0.0731, 0, 0.3193], ["Zn", "4i", 0.2911, 0, 0.8423]], "relaxed_in": "r²SCAN", "starting_structure": "a calculated one from the Alexandria database"}, "values": {"filled_shells": {"Ba 5p": {"electrons_per_atom": 6.0, "centre_eV": -14.24, "lower_mark_eV": -14.5, "upper_mark_eV": -14.0}, "Ag 4d": {"electrons_per_atom": 9.9, "centre_eV": -5.23, "lower_mark_eV": -5.7, "upper_mark_eV": -4.7}, "Zn 3d": {"electrons_per_atom": 10.0, "centre_eV": -7.42, "lower_mark_eV": -7.6, "upper_mark_eV": -7.1}}, "states_at_the_fermi_level_per_eV_per_atom": 0.68, "mean_states_per_eV_per_atom_in_ranges_from_the_fermi_level": {"−1.5 to 0 eV": 0.5, "−0.3 to 0 eV": 0.71, "0 to 0.3 eV": 0.74, "0 to 1.5 eV": 0.93}, "shares_at_the_fermi_level_percent": {"Ba 5d": 59, "Ag 4d": 1, "the rest": 40}, "states_at_the_fermi_level_per_eV_per_atom_of_its_element": {"Ba 5d": 0.97, "Ag 4d": 0.03, "Zn 3d": 0.004}}, "ground_state": {"method": "r²SCAN", "program": "our DFT code", "energy_above_hull_meV_per_atom": 68, "magnetic_order": "none"}, "notes_on_the_results": {"notes": ["Within 1.5 eV of the Fermi level the density of states, per eV and atom and averaged over about 0.1 eV, is highest (1.27) at +0.70 eV. Within 1.5 eV of the Fermi level it is lowest (0.24) at −1.25 eV.", "The rest of the states lies in shells that aren't named, such as most elements' outer s, or in no orbital, as between the atoms. At the Fermi level it is so large that the named shells are a poor description. Most metals' empty p shells aren't projected on, so their neighbours' counts and shares take in part of that weight."]}, "run_times": {"this_property": ["Our DFT code, r²SCAN single point with density of states, 2 runs (12 atoms, 8×8×8 k-mesh, 16×16×16 k-mesh for the density of states): 3.1 to 4.8 min each on 16 vCPUs (AMD EPYC).", "Of these, the runs added for the analysis of the shells (methods run: r²SCAN) used 50 vCPU-minutes.", "Of these, the runs added for the analysis of the Fermi level (methods run: r²SCAN) used 76 vCPU-minutes.", "A calculation may also rest on runs that weren't added for it."]}}